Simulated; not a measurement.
{"formula": "NaCl", "space_group": "Fm-3m", "property": "the cohesive energy", "method": {"name": "diffusion Monte Carlo on cohesion, starting from the crystal as relaxed in r²SCAN", "program": "QMCPACK 4.4.0; Quantum ESPRESSO 7.5", "as_run": ["QMCPACK calculated the energy by diffusion Monte Carlo, with the nodes of LDA's orbitals, for the structure that r²SCAN relaxed, and moved no atom."], "by_quantity": ["cohesive energy: diffusion Monte Carlo"], "in_general": "Fixed-node diffusion Monte Carlo on LDA's orbitals with ccECP pseudopotentials, extrapolated from two supercells and two time steps, without vibrations or spin–orbit coupling. In our tests this set-up missed twelve simple crystals' measurements without zero-point energy (Goldzak et al., 2022) by 0.05 eV per atom on average and 0.12 at most. r²SCAN's average was 0.06. This set-up missed some compounds of Ti or later groups' metals by up to 0.8. Quantum ESPRESSO gives the crystal's orbitals and size corrections, and QMCPACK its energy. The free atoms are QMCPACK's on PySCF's orbitals, or PySCF's alone for H, Li, Be, Na and Mg. Our own scripts extrapolate the energies.", "caveats": ["The error is that of the walks' statistics and of the extrapolation from two supercells to an endless crystal, with an allowance for the fixed nodes and the pseudopotentials. That allowance, 0.06 eV per atom, mostly cancels between two forms of one formula. But a run scatters by about 0.02, or about its statistical error where that is larger, and such scatter doesn't cancel."]}, "notes": ["QMCPACK calculated the energy by diffusion Monte Carlo, with the nodes of LDA's orbitals, for the structure that r²SCAN relaxed, and moved no atom.", "The error is that of the walks' statistics and of the extrapolation from two supercells to an endless crystal, with an allowance for the fixed nodes and the pseudopotentials. That allowance, 0.06 eV per atom, mostly cancels between two forms of one formula. But a run scatters by about 0.02, or about its statistical error where that is larger, and such scatter doesn't cancel. The statistical error is a chosen aim, which longer walks would lower."], "values": {"cohesive_energy_by_diffusion_Monte_Carlo_in_eV_per_atom": 3.35, "correction_by_diffusion_Monte_Carlo_to_the_cohesive_energy_in_eV_per_atom": 0.07}, "structure": {"cell": {"a": 5.606}, "sites": [["Na", "4a", 0, 0, 0], ["Cl", "4b", 0.5, 0.5, 0.5]], "relaxed_in": "r²SCAN", "starting_structure": "a measured one from the Crystallography Open Database"}, "notes_on_the_results": {"notes": ["Cohesive energy by diffusion Monte Carlo: 3.35 ± 0.07 eV per atom, from free atoms with the same pseudopotentials, without zero-point motion.", "r²SCAN itself gives 3.28 eV per atom, so the correction by diffusion Monte Carlo is 0.07 ± 0.07.", "The walks were in supercells of 16 and 60 atoms at a time step of 0.025 Ha⁻¹, and in the smaller at 0.05 too. Their cohesive energies were first corrected in LDA, by +0.001 and −0.002 eV per atom for their k-points, and by −0.280 and −0.075 for their size, after Kwee, Zhang and Krakauer (2008). The extrapolation to an endless crystal then changes the larger's by +0.015, and that to no time step by +0.010. The walks' statistics alone give an error of 0.011."], "on_the_method": {"uncertainty_of_the_calculation": {"cohesive energy": "0.07 eV per atom"}}}, "run_times": {"this_calculation": ["Quantum ESPRESSO, LDA ground states without and with the KZK finite-size correction (2 atoms, 288 k-points, 150 Ry cutoff): 11 s on 16 vCPUs (AMD EPYC)."]}}